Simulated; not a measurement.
{"formula": "Ca4Bi6O13", "space_group": "Amm2", "property": "Seebeck coefficient against doping and temperature", "of": {"carriers": "electrons"}, "method": {"name": "Boltzmann equation at a constant relaxation time, on HSE06's bands with spin–orbit coupling, as our own script fitted them to its levels and r²SCAN's", "program": "The DFT code and BoltzTraP2 26.3.1", "known_error": "In our only tests with gaps over 1 eV in r²SCAN, on three oxides and TiCoSb, whose gaps reach 2.2 eV, it fell short of all 14 measured coefficients, typically by a third."}, "notes": ["BoltzTraP2 interpolated the bands from 355 k-points that symmetry leaves distinct, and misses further points near the edges by about 2 meV.", "Each mass is that of one parabolic band with as many electrons and the same conductivity or Seebeck coefficient.", "While one sign of carrier conducts, the coefficient depends on how the relaxation time changes with energy, and not on its length. The second set of values has scattering in proportion to the density of states, which in doped crystals missed measurements by more, nearly always falling short, and sometimes had the wrong sign.", "The highest power factor is sought among the dopings of 10¹⁷ to 10²¹ per cm³ that give the coefficient the carriers' own sign, and leave the Fermi level within 0.5 eV of the gap.", "Doping only moves the Fermi level in the static crystal's bands, which is crude at 10²¹ per cm³. Phonon drag and polarons are left out, and whether the crystal can be so doped or so heated isn't calculated.", "The remaining notes are on the crystal's structure and ground state.", "With spin–orbit coupling a gap in r²SCAN is usually too narrow, so it needn't be nearer the real one than the gap without."], "caution": "Some of these results are doubtful; see the notes after them.", "values": {"net_doping_per_cm3": [1e+18, 1e+19, 1e+20, 1e+21], "seebeck_coefficient_microvolt_per_K": {"300 K": [-540, -341, -142, -21], "600 K": [-599, -401, -203, -37], "900 K": [-635, -436, -238, -53]}, "seebeck_coefficient_with_scattering_by_density_of_states_microvolt_per_K": {"300 K": [-524, -326, -129, -40], "600 K": [-578, -380, -181, -46], "900 K": [-614, -415, -218, -50]}, "seebeck_coefficient_by_axis_microvolt_per_K": {"a": {"300 K": [-543, -344, -144, -22], "600 K": [-602, -403, -206, -39], "900 K": [-638, -439, -241, -54]}, "b": {"300 K": [-438, -239, -42, -26], "600 K": [-516, -320, -141, -220], "900 K": [-681, -488, -334, -318]}, "c": {"300 K": [-514, -315, -122, 35], "600 K": [-565, -367, -167, 35], "900 K": [-590, -391, -190, 14]}}, "conductivity_over_relaxation_time_1e18_per_ohm_m_s": {"300 K": [0.059, 0.59, 6.3, 51], "600 K": [0.061, 0.61, 6.1, 49], "900 K": [0.059, 0.59, 5.8, 46]}, "conductivity_over_relaxation_time_by_axis_1e18_per_ohm_m_s": {"a": {"300 K": [0.16, 1.6, 17, 150], "600 K": [0.17, 1.7, 17, 140], "900 K": [0.16, 1.6, 16, 130]}, "b": {"300 K": [0.00039, 0.0036, 0.018, 0.082], "600 K": [0.00019, 0.0018, 0.013, 0.13], "900 K": [0.00015, 0.0015, 0.014, 0.32]}, "c": {"300 K": [0.016, 0.16, 1.5, 3.3], "600 K": [0.014, 0.13, 1.2, 3.3], "900 K": [0.011, 0.11, 0.99, 3.2]}}, "fermi_level_above_the_conduction_band_bottom_eV": {"300 K": [-0.1, -0.04, 0.04, 0.3], "600 K": [-0.25, -0.13, 0.01, 0.31], "900 K": [-0.41, -0.23, -0.03, 0.3]}, "conductivity_mass_in_electron_masses": {"300 K": [0.48, 0.48, 0.45, 0.55], "600 K": [0.46, 0.46, 0.46, 0.58], "900 K": [0.48, 0.48, 0.49, 0.61]}, "seebeck_mass_in_electron_masses": {"300 K": [1.4, 1.4, 1.2, 0.7], "600 K": [1.1, 1.1, 1.1, 0.62], "900 K": [1.0, 0.99, 0.95, 0.6]}, "highest_power_factor_over_relaxation_time_1e10_W_per_m_K2_s": {"300 K": 13, "600 K": 26, "900 K": 37}, "doping_at_that_power_factor_per_cm3": {"300 K": 8e+19, "600 K": 2e+20, "900 K": 2e+20}, "seebeck_coefficient_at_that_power_factor_microvolt_per_K": {"300 K": -165, "600 K": -165, "900 K": -174}, "gap_of_these_bands_eV": 2.8}, "structure": {"cell": {"a": 7.229, "b": 17.476, "c": 5.935}, "sites": [["Ca", "8f", 0.2469, 0.2147, 0], ["Bi", "4c", 0.2722, 0, 0.0705], ["Bi", "4d", 0, 0.1118, 0.5495], ["Bi", "4e", 0.5, 0.1137, 0.5578], ["O", "2a", 0, 0, 0.1677], ["O", "4d", 0, 0.217, 0.7157], ["O", "4e", 0.5, 0.2203, 0.7059], ["O", "8f", 0.2432, 0.1536, 0.3559], ["O", "8f", 0.267, 0.0895, 0.84]], "relaxed_in": "r²SCAN", "starting_structure": "a calculated one from the Alexandria database"}, "ground_state": {"method": "r²SCAN", "program": "dft", "energy_above_hull_meV_per_atom": 4, "magnetic_order": "none"}, "notes_on_the_results": {"notes": ["The bands are r²SCAN's, corrected by a fit to HSE06's own levels at 48 k-points. Near the edges the fit misses a point that is left out of it by about 11 meV, on average.", "The bands have a gap of 2.80 eV, against a gap of 2.15 eV in r²SCAN with spin–orbit coupling.", "Within 0.3 eV of their bottom, the conduction bands have minima at Γ (one valley). Near the valence band's top the fit misses one of HSE06's own levels by 47 meV.", "The values without an axis are for grains of all orientations side by side. It can conduct under 5% as well along b and along c as it does at best, so the coefficient there is of little use.", "The remaining notes are on the crystal's structure and ground state.", "Without spin–orbit coupling, a wide gap in r²SCAN of an oxide of Bi is typically within about 10% of the measured edge of absorption."]}, "run_times": {"this_property": ["r²SCAN+SOC single point with band energies, 10 runs (23 atoms, 24 k-points): from 26 s (bands at 6 k-points) to 1.8 min (bands at 71 k-points) on 16 vCPUs, summing to 11 min.", "Gaussian-process model of a hybrid's correction to the bands, 4 runs: 2 to 5 s each on 4 vCPUs (Intel Xeon), summing to 14 s.", "HSE06+SOC single point with band energies, 7 runs (23 atoms, 15 k-points, bands at 6 k-points, light settings): 1.8 to 2.7 min each on 32 vCPUs, summing to 15 min.", "BoltzTraP2, band interpolation and Boltzmann transport (23 atoms, 18 bands, 355 irreducible k-points): 15 s on 4 vCPUs (AMD EPYC).", "BoltzTraP2, band interpolation and search for valleys (23 atoms, 18 bands, 355 irreducible k-points): 11 s on 4 vCPUs (AMD EPYC).", "Together these used 11 vCPU-hours."]}}